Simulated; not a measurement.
{"formula": "SiNF", "space_group": "Pmn2_1", "property": "refractive index and optical absorption", "method": {"name": "r²SCAN+rVV10 by independent particles, moved to HSE06's gap, without excitons, local fields, phonons or spin–orbit coupling", "program": "dft", "known_error": "In our tests on 54 crystals with direct gaps over 1.2 eV, it missed the refractive index measured below the gap by 3% on average, while Abbe numbers were about a quarter too high, and absorption near the edge was often only half the measured."}, "notes": ["Local fields would lower the index and the absorption most for light polarised perpendicular to its layers. In our tests on four layered semiconductors, that index less the one within the layers was 0.2 to 0.6 too high, so a large birefringence may be half the real one, and a small one many times too small or of the wrong sign.", "The onsets rest on HSE06's gap, which is too narrow in such halides, and leave out excitons, which lower a real edge and so take back part of that error. In our tests on five, that gap lay from 1.5 eV under the measured edge of absorption to 0.3 above it.", "Coordinates of k are in the reciprocal axes of the conventional cell.", "The remaining notes are on the crystal's structure and ground state.", "The gap in r²SCAN+rVV10 is typically 20 to 30% too narrow, by our tests."], "caution": "The crystal's structure or ground state is in some doubt; see the notes after the results.", "values": {"refractive_index_at_long_wavelengths": 1.67, "electronic_permittivity": 2.8, "refractive_index_at_589_nm": 1.69, "refractive_index_at_589_nm_by_polarisation": {"along a": 1.74, "along b": 1.61, "along c": 1.72}, "birefringence_at_long_wavelengths": 0.125, "birefringence_at_589_nm": 0.131, "abbe_number": 70, "onset_of_direct_absorption_at_1_per_μm_eV": 7.59, "onset_above_band_gap_eV": 0.73, "onset_of_direct_absorption_at_10_per_μm_eV": 8.3, "direct_absorption_at_589_nm_per_μm": 0, "efficiency_of_an_ideal_solar_cell_0.5_μm_thick_by_direct_absorption_percent": 0.0}, "structure": {"cell": {"a": 2.892, "b": 4.823, "c": 4.829}, "sites": [["Si", "2a", 0, 0.1114, 0], ["N", "2a", 0, 0.984, 0.3332], ["F", "2a", 0, 0.4399, 0.0243]], "relaxed_in": "r²SCAN+rVV10", "starting_structure": "a calculated one from the Alexandria database"}, "ground_state": {"method": "r²SCAN+rVV10", "program": "dft", "energy_above_hull_meV_per_atom": 13, "magnetic_order": "none"}, "notes_on_the_results": {"notes": ["Every transition is moved up by 0.93 eV, which makes the least direct gap 6.86 eV, as in HSE06. That is also its band gap.", "The transition across r²SCAN+rVV10's least direct gap, at the zone-boundary point k = (0, 0.5, 0), is weak: its Kane energy 2|p|²/m is 0.14 eV, as a mean over polarisations (0.00 along a, 0.43 along b and 0.00 along c). The first transition at that point whose mean Kane energy is 1 eV or more lies 1.12 eV higher.", "Direct absorption that is under 1 per μm, but can still matter in a thick piece, begins at the least direct gap of 6.86 eV.", "Some polarisation reaches 1 per μm at 7.16 eV, and at 8.19 eV all of them do, a spread of 1.03 eV. By axis, it is first reached at 8.19 eV along a, 7.70 eV along b and 7.16 eV along c.", "Up to 14 eV, the mean ε₂, smoothed, has a peak of 4.5 at 10.9 eV.", "The remaining notes are on the crystal's structure and ground state.", "The crystal lies 13 meV per atom above another structure of this formula, one from our own calculations in space group Pca2_1."]}, "run_times": {"this_property": ["HSE06 single point with band energies (6 atoms, 108 k-points, bands at 2 k-points): 5 s on 16 vCPUs (AMD EPYC).", "r²SCAN+rVV10 single point with independent-particle optics, 2 runs (6 atoms, 224 k-points): 8 s (1 k-point for the optics, 12 empty bands) and 28 s (18 empty bands) on 4 vCPUs (AMD EPYC).", "Together these used 3.7 vCPU-minutes."]}}